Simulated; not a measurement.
{"series": "Permittivity and gap: rutile TiO₂ with n times 1 Er for Ti and 1 F for O, in the lowest arrangement found, stress-free", "what_changes": "the share", "about": "These values are gathered from the members' own records, and the series may have further members that aren't given here. A pair of members is compared in the methods that have both. The methods disagree on it if two put it in opposite orders, each by more than any stated margin, and it's otherwise too close to tell if one is within that margin. Signs are counted likewise. A percentage is null where the mean size is within the margin. Agreement between methods doesn't show that they're right.", "quantities": [{"quantity": "1000 over the mean static permittivity", "methods_and_checks": [{"for": ["n = 0"], "about": "DFT in VASP at 0 K, in small ordered cells, from structures that the learned potential PET-MAD proposed. Each functional has its own relaxations. A ferroelectric cell's permittivity is that of one frozen domain. So a dopant or strain that makes it more polar can lower it here, and yet raise it at room temperature, by bringing the Curie point nearer. No such permittivity has a check against measurements. Of the checks against measurements that bear on such cells, r²SCAN+rVV10 passed 1 and missed 2, as the members' records say. Undoped rutile TiO₂ is much too soft here. Its permittivity in r²SCAN+rVV10 is about 270 along a and 440 along c, against a measured 90 and 167 at room temperature, and 115 and 251 at 4 K (Samara and Peercy). So it probably turns polar too readily with strain or dopants. In PBEsol even the stress-free crystal distorts, by its vibration at (½, ½, ¼), which the real one doesn't."}, {"for": ["n = 1 in 16 formula units, Ti₁₅ErO₃₁F", "n = 1 in 8 formula units, Ti₇ErO₁₅F"], "about": "DFT in VASP at 0 K, in small ordered cells, from structures that the learned potential PET-MAD proposed. Each functional has its own relaxations. A ferroelectric cell's permittivity is that of one frozen domain. So a dopant or strain that makes it more polar can lower it here, and yet raise it at room temperature, by bringing the Curie point nearer. No such permittivity has a check against measurements. Of the checks against measurements that bear on such cells, r²SCAN+rVV10 passed 1 and missed 3, as the members' records say. It missed the check of changes with doping and alloying. A doped cell is one arrangement in one shape of cell, either of which can decide the sign of a change. Undoped rutile TiO₂ is much too soft here. Its permittivity in r²SCAN+rVV10 is about 270 along a and 440 along c, against a measured 90 and 167 at room temperature, and 115 and 251 at 4 K (Samara and Peercy). So it probably turns polar too readily with strain or dopants. In PBEsol even the stress-free crystal distorts, by its vibration at (½, ½, ¼), which the real one doesn't."}], "members": [{"member": "n = 0", "note": "Its own record lists a doubt.", "r²SCAN+rVV10": 3.1, "PBEsol": 2.1, "LDA": 4.1}, {"member": "n = 1 in 16 formula units, Ti₁₅ErO₃₁F", "note": "By formal charges, its ions' shifts give a polarisation in µC/cm² of 3.5 in r²SCAN+rVV10, 15.1 in PBEsol and 1.8 in the LDA. Its own record lists a doubt.", "PBEsol": 2.5, "LDA": 2.5}, {"member": "n = 1 in 8 formula units, Ti₇ErO₁₅F", "note": "By formal charges, its ions' shifts give a polarisation in µC/cm² of 1.1 in r²SCAN+rVV10, 13.1 in PBEsol and 9 in the LDA. Its own record lists a doubt.", "r²SCAN+rVV10": 12.2, "PBEsol": 14.7, "LDA": 13.9}]}, {"quantity": "the permittivity between fields of ±1 MV/cm along the most polarisable axis", "methods_and_checks": [{"for": ["n = 0"], "about": "DFT in VASP at 0 K, in small ordered cells, from structures that the learned potential PET-MAD proposed. Each functional has its own relaxations. Of the checks against measurements that bear on such cells, r²SCAN+rVV10 passed none and missed 1, as the members' records say."}, {"for": ["n = 1 in 16 formula units, Ti₁₅ErO₃₁F", "n = 1 in 8 formula units, Ti₇ErO₁₅F"], "about": "DFT in VASP at 0 K, in small ordered cells, from structures that the learned potential PET-MAD proposed. Each functional has its own relaxations. Of the checks against measurements that bear on such cells, r²SCAN+rVV10 passed none and missed 1, as the members' records say. A doped cell is one arrangement in one shape of cell, either of which can decide the sign of a change."}], "members": [{"member": "n = 0", "note": "Its own record lists a doubt.", "r²SCAN+rVV10": 304.0, "PBEsol": 415.0, "LDA": 272.0}, {"member": "n = 1 in 16 formula units, Ti₁₅ErO₃₁F", "note": "The field switches it in r²SCAN+rVV10 and PBEsol. Its own record lists a doubt.", "r²SCAN+rVV10": 233.0, "PBEsol": 283.0, "LDA": 189.0}, {"member": "n = 1 in 8 formula units, Ti₇ErO₁₅F", "note": "The field switches it in r²SCAN+rVV10 and the LDA. Its own record lists a doubt.", "r²SCAN+rVV10": 140.0, "PBEsol": 67.5, "LDA": 131.0}], "agreement": {"margin": 8.2, "all methods": {"on_each_member's_sign": {"agree": 3, "disagree": 0}, "on_each_pair's_order": {"agree": 3, "disagree": 0}}, "PBEsol against r²SCAN+rVV10": {"on_each_member's_sign": {"agree": 3, "disagree": 0}, "on_each_pair's_order": {"agree": 3, "disagree": 0}, "mean_difference": 29.5, "mean_absolute_difference_as_percent_of_the_mean_size": 34.5, "mean_absolute_difference_in_changes_between_members_as_percent_of_their_mean_size": 111.9}, "LDA against r²SCAN+rVV10": {"on_each_member's_sign": {"agree": 3, "disagree": 0}, "on_each_pair's_order": {"agree": 3, "disagree": 0}, "mean_difference": -28.3, "mean_absolute_difference_as_percent_of_the_mean_size": 12.6, "mean_absolute_difference_in_changes_between_members_as_percent_of_their_mean_size": 21.3}}}, {"quantity": "the gap, in eV", "methods_and_checks": [{"for": ["n = 0"], "about": "DFT in VASP at 0 K, in small ordered cells, from structures that the learned potential PET-MAD proposed. Each functional has its own relaxations, but for the hybrids and any G₀W₀, which are on the r²SCAN+rVV10 structures. Of the checks against measurements that bear on such cells, HSE06 passed 1 and missed none, as the members' records say."}, {"for": ["n = 1 in 16 formula units, Ti₁₅ErO₃₁F", "n = 1 in 8 formula units, Ti₇ErO₁₅F"], "about": "DFT in VASP at 0 K, in small ordered cells, from structures that the learned potential PET-MAD proposed. Each functional has its own relaxations, but for the hybrids and any G₀W₀, which are on the r²SCAN+rVV10 structures. Of the checks against measurements that bear on such cells, HSE06 passed 1 and missed none, as the members' records say. A doped cell is one arrangement in one shape of cell, either of which can decide the sign of a change."}], "members": [{"member": "n = 0", "note": "Its own record lists a doubt.", "r²SCAN+rVV10": 2.21, "PBEsol": 1.87, "LDA": 1.84, "HSE06": 3.4, "dielectric-dependent hybrid": 3.0, "G₀W₀": 3.56}, {"member": "n = 1 in 16 formula units, Ti₁₅ErO₃₁F", "note": "Its own record lists a doubt.", "r²SCAN+rVV10": 2.3, "PBEsol": 2.0, "LDA": 1.91, "HSE06": 3.48, "dielectric-dependent hybrid": 3.17}, {"member": "n = 1 in 8 formula units, Ti₇ErO₁₅F", "note": "Its own record lists a doubt.", "r²SCAN+rVV10": 2.51, "PBEsol": 2.2, "LDA": 2.1, "HSE06": 3.71, "dielectric-dependent hybrid": 3.54}], "agreement": {"margin": 0.02, "all methods": {"on_each_member's_sign": {"agree": 3, "disagree": 0}, "on_each_pair's_order": {"agree": 3, "disagree": 0}}, "PBEsol against r²SCAN+rVV10": {"on_each_member's_sign": {"agree": 3, "disagree": 0}, "on_each_pair's_order": {"agree": 3, "disagree": 0}, "mean_difference": -0.317, "mean_absolute_difference_as_percent_of_the_mean_size": 13.5, "mean_absolute_difference_in_changes_between_members_as_percent_of_their_mean_size": 13.3}, "LDA against r²SCAN+rVV10": {"on_each_member's_sign": {"agree": 3, "disagree": 0}, "on_each_pair's_order": {"agree": 3, "disagree": 0}, "mean_difference": -0.39, "mean_absolute_difference_as_percent_of_the_mean_size": 16.7, "mean_absolute_difference_in_changes_between_members_as_percent_of_their_mean_size": 13.3}, "HSE06 against r²SCAN+rVV10": {"on_each_member's_sign": {"agree": 3, "disagree": 0}, "on_each_pair's_order": {"agree": 3, "disagree": 0}, "mean_difference": 1.19, "mean_absolute_difference_as_percent_of_the_mean_size": 50.9, "mean_absolute_difference_in_changes_between_members_as_percent_of_their_mean_size": 6.7}, "dielectric-dependent hybrid against r²SCAN+rVV10": {"on_each_member's_sign": {"agree": 3, "disagree": 0}, "on_each_pair's_order": {"agree": 3, "disagree": 0}, "mean_difference": 0.897, "mean_absolute_difference_as_percent_of_the_mean_size": 38.3, "mean_absolute_difference_in_changes_between_members_as_percent_of_their_mean_size": 80.0}}}]}